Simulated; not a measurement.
{"material": "amorphous SiO₂/largely crystalline HfO₂ with an oxide layer of 75% Mo and 25% Ta", "family": "dipole layers between amorphous silica and largely crystalline hafnia", "design": {"dopant": "Ta", "codopant": "Mo", "share": 75}, "added_cations_1e14_per_cm2": {"Mo": 5.44, "Ta": 1.81}, "method": "Learned potentials made this structure. NEP89 quenched the two films, and PET-MAD relaxed them, and then, with every mass set to 25 u, melted the middle of the stack at 5000 K, held it at 3200 K for 4.5 ps, cooled it to 1400 K in 9 ps and then to 100 K, and relaxed it. r²SCAN at 500 eV (PAW, Γ point, dipole correction) then relaxed it for up to 12 steps, towards 0.12 eV/Å. Atoms tagged 0 stayed where the potentials put them, and those tagged 2 moved as one body. The undoped stacks' and crystalline oxides' values were calculated beforehand in the DFT code, with the same PAW files. A threshold shift is the vacuum step of a blank, which is the same stack with a layer of HfO₂, less this stack's.", "check_against_measurements": "This method missed its check: for six elements, differences between mean shifts were 0.32 V off, where 0.25 was allowed and predicting no change gives 0.44. That supports a large change's direction, and not its size. The other quantities are unchecked. No measured shift was compared for Mo.", "limits": "There is no silicon channel, gate metal or fixed charge, and the layer was put at the interface by hand. The potentials have no explicit long-range electrostatics. PET-MAD's energies favour large dipoles more than r²SCAN's do, so it probably exaggerates differences between layers. The slab's free faces can set its gap. The melt's height is fixed by an assumed volume for each oxide, which the added thickness mostly repeats.", "note": "This is one small glass. Its step scatters from glass to glass by 0.6 to 1.2 V, depending on the layer, so only the mean of many is a prediction. A state's shares are as the DFT code divides it among the atoms, and another division would give other shares.", "zero_of_the_shifts": "The blank only adds HfO₂ to HfO₂, which should shift nothing, yet its vacuum step lies 0.26 ± 0.05 V from that of the stack with no layer, for an unknown cause. So the zero of these shifts is unsure by about that much, and those from the blank were mostly more negative than the measured ones.", "threshold_shift_of_all_cells_V": {"mean": -0.42, "standard_error": 0.08, "cells": 127, "mean_from_the_stack_with_no_layer": -0.156}, "r2SCAN": {"vacuum_step_hafnia_less_silica_eV": -1.627, "slab_gap_eV": 2.165, "highest_filled_state_shares": {"O": 0.95, "Si": 0.0, "Hf": 0.05, "Ta": 0.0, "Mo": 0.01}, "lowest_empty_state_shares": {"O": 0.37, "Si": 0.0, "Hf": 0.04, "Ta": 0.0, "Mo": 0.59}, "threshold_shift_V": 0.199, "largest_force_left_eV_per_angstrom": 0.115, "dopants": {"Mo": {"effective_coordination_number": 4.58, "oxygen_bond_angstrom": 1.835, "share_of_its_oxygens_on_Si": 0.25, "share_of_its_oxygens_on_Hf": 0.43}, "Ta": {"effective_coordination_number": 5.17, "oxygen_bond_angstrom": 1.931, "share_of_its_oxygens_on_Si": 0.55, "share_of_its_oxygens_on_Hf": 0.18}}, "Si_O_Si_bridges": 41, "oxygens_on_one_Si": 14, "O_O_bonds": 0}, "structure_from_the_learned_potentials": {"cell_angstrom": [10.5, 10.5, 31.0], "elements": "O Si Si Si O O O Si O O O Si Si O Si O Si Si Si O Si O O Si O O O Si Si O O O O O Si O O Si O O Si O O O O Si O O Si O O O O Si O Si O O O Si Si O O Si O O O O O O O O O O O O O O O Hf O O O Hf O O O Hf O O Hf O Hf O O O O Hf O O O Hf O O Hf O O Hf Hf Hf O O O Hf O Hf O O O O O Hf Hf Hf Hf O O O Hf Hf O O Hf O O O Hf Hf Hf O Hf O O O O O Ta Mo O O O Mo O Mo O O Mo Mo O O O O O Ta O O O O O O Mo O O O O", "tags": "0011110000011011100100011010011000111010011111001101010011111000110111101221211111121212122121112112222112212112212122121212211112221222112122211111111111111111111111111111111", "positions_angstrom": [[3.377, 3.662, 6.089], [4.443, 4.417, 7.073], [7.32, 6.77, 9.13], [3.486, 9.993, 14.705], [6.451, 5.004, 12.882], [1.332, 4.875, 14.154], [4.053, 10.207, 8.538], [3.452, 9.07, 7.535], [10.32, 10.194, 5.902], [0.429, 7.787, 7.186], [9.6, 4.135, 7.4], [1.174, 8.515, 13.927], [5.067, 0.201, 9.664], [0.727, 4.237, 5.445], [5.231, 1.778, 14.328], [4.782, 1.777, 9.894], [0.265, 7.336, 11.424], [1.226, 7.245, 8.534], [0.24, 4.218, 8.519], [3.662, 9.465, 16.236], [5.361, 7.169, 7.017], [0.87, 9.965, 8.357], [9.397, 2.346, 5.412], [4.873, 5.671, 16.694], [0.695, 1.266, 10.279], [4.699, 8.564, 6.631], [6.556, 10.374, 9.089], [9.644, 3.925, 5.814], [10.428, 0.563, 9.032], [10.185, 8.559, 14.607], [9.106, 10.48, 9.641], [4.219, 6.012, 6.95], [7.773, 5.666, 8.045], [6.551, 6.678, 6.025], [0.945, 2.771, 10.805], [4.782, 4.052, 11.187], [10.366, 3.675, 9.959], [0.819, 9.331, 6.857], [3.822, 1.054, 14.631], [2.749, 7.837, 8.372], [1.814, 3.294, 6.292], [9.199, 5.038, 12.941], [1.938, 9.867, 14.299], [5.927, 0.97, 13.076], [4.851, 3.241, 13.796], [2.688, 5.78, 14.374], [6.019, 4.172, 6.68], [0.948, 5.666, 8.63], [7.794, 9.633, 9.834], [8.164, 8.134, 9.303], [9.992, 1.498, 7.779], [4.525, 9.158, 13.771], [1.41, 1.772, 5.881], [4.035, 3.208, 10.021], [2.364, 9.515, 6.406], [7.235, 5.285, 6.535], [0.838, 5.858, 11.788], [2.499, 3.092, 10.515], [0.577, 7.773, 9.92], [0.315, 4.726, 12.867], [4.91, 4.449, 12.746], [4.112, 3.984, 8.598], [5.928, 7.349, 8.545], [10.37, 1.303, 6.198], [7.367, 5.934, 10.545], [0.582, 3.203, 12.321], [1.483, 3.366, 7.89], [4.874, 9.878, 11.053], [0.972, 8.456, 12.338], [8.01, 6.906, 14.526], [2.1, 7.293, 14.428], [8.346, 4.826, 5.419], [10.078, 9.321, 19.82], [3.33, 5.257, 23.771], [10.329, 0.006, 23.768], [8.61, 1.483, 21.928], [6.829, 7.784, 23.58], [6.576, 7.558, 12.489], [6.843, 1.366, 20.085], [3.36, 7.842, 21.411], [5.14, 6.605, 21.886], [1.772, 3.783, 21.03], [6.991, 4.106, 19.94], [10.33, 3.783, 25.156], [1.518, 1.446, 21.97], [8.578, 2.49, 25.528], [8.56, 6.546, 21.886], [1.579, 1.12, 24.05], [1.731, 9.044, 21.031], [5.079, 7.742, 25.536], [3.33, 3.782, 25.153], [4.139, 3.088, 19.576], [5.081, 1.119, 24.05], [8.518, 4.042, 21.787], [7.681, 2.634, 17.42], [2.123, 1.596, 18.197], [3.328, 2.531, 23.567], [8.517, 0.137, 20.333], [5.027, 3.896, 21.679], [1.583, 4.93, 25.587], [3.329, 0.004, 23.765], [8.58, 6.375, 24.068], [1.579, 2.489, 25.521], [8.438, 5.319, 18.241], [10.48, 8.123, 18.178], [8.58, 10.186, 25.584], [10.33, 5.259, 23.775], [6.806, 8.009, 21.468], [10.329, 9.039, 25.163], [1.415, 0.127, 19.568], [1.425, 6.635, 21.86], [5.08, 2.488, 25.522], [10.322, 2.535, 23.569], [1.359, 5.566, 19.792], [5.08, 4.928, 25.586], [10.358, 8.075, 21.489], [10.321, 7.786, 23.582], [8.577, 7.743, 25.542], [3.576, 5.577, 15.717], [6.828, 2.532, 23.568], [5.319, 7.214, 16.875], [8.579, 1.122, 24.053], [6.747, 2.727, 21.515], [5.082, 6.371, 24.064], [6.831, 3.782, 25.156], [6.941, 9.317, 19.949], [4.995, 9.1, 21.604], [1.358, 6.797, 18.236], [5.226, 0.047, 20.111], [3.33, 9.038, 25.16], [6.832, 5.258, 23.772], [1.581, 10.185, 25.581], [10.482, 2.736, 21.436], [5.078, 10.184, 25.582], [1.577, 7.743, 25.534], [8.581, 4.93, 25.588], [5.113, 5.241, 20.169], [3.33, 2.445, 21.427], [6.83, 9.037, 25.162], [3.302, 6.215, 20.171], [1.58, 6.372, 24.064], [6.83, 0.004, 23.768], [3.327, 7.782, 23.579], [10.055, 4.329, 19.98], [8.717, 0.382, 15.677], [3.864, 2.993, 16.536], [5.024, 9.025, 17.401], [8.459, 5.254, 20.383], [1.84, 4.33, 18.204], [8.945, 8.021, 16.896], [9.976, 6.787, 19.914], [7.457, 0.69, 16.784], [4.281, 8.807, 19.106], [7.821, 4.32, 16.878], [3.75, 5.516, 13.148], [7.486, 9.685, 11.398], [7.731, 6.24, 12.359], [8.424, 8.451, 15.173], [10.311, 1.376, 19.971], [1.23, 9.584, 17.932], [8.383, 0.275, 18.235], [3.29, 0.699, 20.26], [9.175, 7.352, 11.813], [6.002, 9.655, 12.6], [7.482, 9.4, 13.981], [6.896, 6.497, 20.039], [5.595, 0.284, 18.002], [6.804, 9.35, 16.395], [8.597, 9.144, 21.836], [5.139, 1.347, 21.922], [3.085, 3.071, 18.038], [6.237, 4.923, 16.102], [4.65, 5.062, 18.159], [6.241, 1.617, 15.569], [8.992, 4.346, 15.684]]}, "structure_after_r2SCAN": {"cell_angstrom": [10.5, 10.5, 31.0], "elements": "O Si Si Si O O O Si O O O Si Si O Si O Si Si Si O Si O O Si O O O Si Si O O O O O Si O O Si O O Si O O O O Si O O Si O O O O Si O Si O O O Si Si O O Si O O O O O O O O O O O O O O O Hf O O O Hf O O O Hf O O Hf O Hf O O O O Hf O O O Hf O O Hf O O Hf Hf Hf O O O Hf O Hf O O O O O Hf Hf Hf Hf O O O Hf Hf O O Hf O O O Hf Hf Hf O Hf O O O O O Ta Mo O O O Mo O Mo O O Mo Mo O O O O O Ta O O O O O O Mo O O O O", "tags": "0011110000011011100100011010011000111010011111001101010011111000110111101221211111121212122121112112222112212112212122121212211112221222112122211111111111111111111111111111111", "positions_angstrom": [[3.377, 3.662, 6.089], [4.443, 4.417, 7.073], [7.311, 6.76, 9.14], [3.458, 9.989, 14.7], [6.414, 5.021, 12.9], [1.242, 4.86, 14.176], [4.053, 10.207, 8.538], [3.452, 9.07, 7.535], [10.32, 10.194, 5.902], [0.429, 7.787, 7.186], [9.6, 4.135, 7.4], [1.155, 8.478, 13.962], [5.056, 0.206, 9.678], [0.727, 4.237, 5.445], [5.263, 1.734, 14.403], [4.772, 1.786, 9.892], [0.244, 7.302, 11.426], [1.226, 7.245, 8.534], [0.24, 4.218, 8.519], [3.535, 9.442, 16.234], [5.361, 7.169, 7.017], [0.87, 9.965, 8.357], [9.397, 2.346, 5.412], [4.626, 5.543, 16.9], [0.693, 1.264, 10.279], [4.699, 8.564, 6.631], [6.551, 10.364, 9.127], [9.644, 3.925, 5.814], [10.428, 0.563, 9.032], [10.178, 8.542, 14.674], [9.106, 10.477, 9.64], [4.219, 6.012, 6.95], [7.773, 5.666, 8.045], [6.551, 6.678, 6.025], [0.934, 2.769, 10.803], [4.733, 4.024, 11.251], [10.354, 3.669, 9.953], [0.819, 9.331, 6.857], [3.822, 1.045, 14.647], [2.749, 7.837, 8.372], [1.814, 3.294, 6.292], [9.153, 5.007, 12.964], [1.923, 9.849, 14.25], [5.979, 0.941, 13.162], [4.93, 3.217, 13.883], [2.613, 5.719, 14.452], [6.019, 4.172, 6.68], [0.948, 5.666, 8.63], [7.798, 9.631, 9.864], [8.151, 8.127, 9.327], [9.992, 1.498, 7.779], [4.522, 9.154, 13.797], [1.41, 1.772, 5.881], [4.022, 3.214, 10.03], [2.364, 9.515, 6.406], [7.235, 5.285, 6.535], [0.796, 5.813, 11.777], [2.48, 3.103, 10.504], [0.574, 7.758, 9.93], [0.263, 4.699, 12.867], [4.892, 4.41, 12.813], [4.112, 3.984, 8.598], [5.928, 7.349, 8.545], [10.37, 1.303, 6.198], [7.331, 5.943, 10.564], [0.556, 3.183, 12.321], [1.483, 3.366, 7.89], [4.875, 9.914, 11.088], [0.955, 8.385, 12.376], [8.015, 6.891, 14.528], [2.079, 7.257, 14.488], [8.346, 4.826, 5.419], [9.78, 9.209, 20.129], [2.958, 5.029, 24.034], [9.957, -0.222, 24.03], [8.218, 1.242, 22.213], [6.457, 7.556, 23.843], [6.555, 7.577, 12.521], [6.492, 1.2, 20.308], [2.972, 7.615, 21.732], [4.769, 6.396, 22.175], [1.423, 3.598, 21.292], [6.622, 3.943, 20.221], [9.958, 3.555, 25.419], [1.166, 1.237, 22.208], [8.206, 2.261, 25.79], [8.168, 6.297, 22.138], [1.207, 0.892, 24.313], [1.404, 8.869, 21.34], [4.707, 7.514, 25.799], [2.958, 3.553, 25.416], [3.78, 2.996, 19.818], [4.709, 0.89, 24.313], [8.179, 3.786, 22.029], [7.543, 2.478, 17.645], [1.71, 1.567, 18.554], [2.956, 2.302, 23.83], [8.164, -0.04, 20.591], [4.659, 3.695, 21.947], [1.211, 4.701, 25.85], [2.957, -0.225, 24.027], [8.207, 6.147, 24.33], [1.207, 2.261, 25.784], [8.104, 5.193, 18.553], [10.175, 8.05, 18.446], [8.208, 9.958, 25.847], [9.958, 5.031, 24.038], [6.418, 7.815, 21.708], [9.956, 8.81, 25.426], [1.065, 0.033, 19.89], [1.053, 6.44, 22.13], [4.708, 2.26, 25.785], [9.95, 2.306, 23.832], [0.985, 5.431, 20.042], [4.708, 4.7, 25.849], [10.018, 7.914, 21.756], [9.948, 7.558, 23.844], [8.205, 7.515, 25.805], [3.39, 5.432, 15.848], [6.456, 2.304, 23.831], [5.095, 7.084, 17.007], [8.207, 0.894, 24.316], [6.388, 2.52, 21.775], [4.71, 6.142, 24.327], [6.459, 3.553, 25.418], [6.607, 9.138, 20.197], [4.586, 8.876, 21.711], [1.057, 6.75, 18.573], [4.892, -0.141, 20.227], [2.958, 8.809, 25.422], [6.46, 5.029, 24.035], [1.209, 9.956, 25.844], [10.119, 2.592, 21.698], [4.706, 9.956, 25.845], [1.205, 7.514, 25.797], [8.209, 4.702, 25.851], [4.743, 5.046, 20.416], [2.99, 2.257, 21.678], [6.458, 8.808, 25.425], [2.948, 6.047, 20.444], [1.208, 6.144, 24.327], [6.458, -0.224, 24.03], [2.955, 7.554, 23.842], [9.721, 4.205, 20.273], [8.61, 0.189, 15.952], [3.44, 2.818, 16.774], [4.852, 8.932, 17.424], [8.092, 5.077, 20.654], [1.463, 4.272, 18.412], [8.846, 7.924, 16.956], [9.601, 6.665, 20.181], [7.288, 0.539, 16.993], [4.038, 8.78, 19.085], [7.598, 4.184, 17.153], [3.716, 5.44, 13.268], [7.504, 9.692, 11.435], [7.706, 6.243, 12.387], [8.413, 8.427, 15.227], [9.92, 1.268, 20.244], [0.939, 9.504, 18.247], [8.141, 0.089, 18.484], [2.979, 0.547, 20.472], [9.154, 7.334, 11.815], [6.008, 9.638, 12.627], [7.482, 9.386, 14.053], [6.498, 6.326, 20.293], [5.468, 0.166, 18.106], [6.654, 9.233, 16.469], [8.226, 8.91, 22.081], [4.786, 1.127, 22.17], [2.702, 2.998, 18.283], [5.996, 4.743, 16.392], [4.303, 4.962, 18.364], [6.189, 1.554, 15.707], [8.78, 4.33, 15.978]]}, "run_times": ["melt and quench of 2 cells with the learned potential PET-MAD, 64 runs (175 atoms): 2,414 to 6,155 s each on 4 vCPUs (AMD EPYC, Intel Xeon).", "r²SCAN relaxation, 128 runs (175 atoms): 132 to 1,248 s each on 16 vCPUs (AMD EPYC, Intel Xeon).", "HSE06 single point, 4 runs (175 atoms): 655 to 1,782 s each on 16 vCPUs (AMD EPYC, Intel Xeon)."]}